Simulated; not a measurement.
{"formula": "CsK2MnCl6", "space_group": "P2_1/c", "property": "magnetic ground state among collinear orders", "method": {"name": "r²SCAN+U+rVV10 (U = 1.7 eV on Mn)", "program": "dft", "known_error": "On oxides and halides with a U in our tests, it told rightly whether a magnet has a net moment or is an antiferromagnet in 158 of 184, missed measured ordered moments by 0.3 μB on average, and gave an order to 10 of 11 that really have none. Its competing phases and elements may have used any of our builds. Put on one zero, their energies agreed within 0.13 meV per atom in nine of ten, but about one magnetic run in fifty ended in another state."}, "notes": ["The moments are spins alone, and a site's is that within a sphere whose radius is about 0.4 of its atom's shortest bond.", "A label such as Cl1 counts that element's sites, in the structure's order.", "In our tests on five chlorides and bromides, the gap in r²SCAN with a U was up to 1.5 eV too narrow."], "caution": "Some of these results are doubtful; see the notes after them.", "values": {"magnetic_order": "ferromagnetic", "kind_of_order_is_decided_in_this_method": false, "net_moment_μB_per_formula_unit": 4.0, "magnetisation_T": 0.16, "site_moments_μB": {"Mn": 3.79, "Cl1": -0.04, "Cl2": 0.04, "Cl3": -0.05}, "list_of_orders": [{"order": "parallel spins", "energy_meV_per_magnetic_atom": 0}, {"order": "spins opposed in none of the Mn–Mn pairs at 7.14 Å and all at 7.30 Å", "energy_meV_per_magnetic_atom": 0.5}, {"order": "spins opposed in half of the Mn–Mn pairs at 7.14 Å and all at 7.30 Å", "energy_meV_per_magnetic_atom": 0.6}, {"order": "spins opposed in half of the Mn–Mn pairs at 7.14 Å and none at 7.30 Å", "energy_meV_per_magnetic_atom": 0.8}, {"order": "spins opposed in all of the Mn–Mn pairs at 7.14 Å and all at 7.30 Å", "energy_meV_per_magnetic_atom": 1.0}]}, "structure": {"cell": {"a": 7.3, "b": 8.13, "c": 11.738, "beta": 121.72}, "sites": [["Cs", "2a", 0, 0, 0], ["K", "4e", 0.1996, 0.0687, 0.7334], ["Mn", "2d", 0.5, 0, 0.5], ["Cl", "4e", 0.2077, 0.1548, 0.4665], ["Cl", "4e", 0.2382, 0.7452, 0.8759], ["Cl", "4e", 0.4532, 0.101, 0.3016]], "relaxed_in": "r²SCAN+U+rVV10 (U = 1.7 eV on Mn)", "starting_structure": "a calculated one from the Alexandria database"}, "ground_state": {"method": "r²SCAN+U+rVV10", "program": "dft", "energy_above_hull_meV_per_atom": 63}, "notes_on_the_results": {"notes": ["By their coarse meshes of k-points, the list's energies can be several meV off.", "The magnetic order is undecided, since the lowest states are too close to rank with confidence. One of them has opposed spins and no net moment, and the values are for another. The spins lie 7.1 Å or more apart and hardly couple, so they would be paramagnetic at all but the lowest temperatures.", "This is the lowest state found from 11 collinear starts. The list's distances and energies, per Mn, are from rougher runs with fewer k-points, on the structure relaxed from parallel spins. With the full k-points, and relaxed only where that promised a gain, the best other state lies 0.5 meV per Mn higher. The gap depends on the order: in r²SCAN+U+rVV10 and on the same k-points, another state, with opposed spins and no net moment, has a gap that is 0.11 eV wider. The list leaves out further states, from +1.1 up.", "The electrons with a U may settle in several states, and this is the lowest that a search found in this cell."]}}